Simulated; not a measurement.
{"formula": "Ba2ScAlS5", "space_group": "Cmc2_1", "property": "lattice thermal conductivity", "of": {"temperature_K": 300}, "method": {"name": "the phonons' Boltzmann equation with three-phonon, four-phonon and isotope scattering, and wave-like tunnelling between branches, on forces from r²SCAN+rVV10", "program": "The DFT code, phono3py 4.13 and FourPhonon 1.3, with our own scripts for the force constants", "known_error": "In our test of r²SCAN near 300 K on 44 crystals that are bonded in three dimensions, it lay typically 13% above single crystals' measured values and 50% above polycrystals', and one in ten was off by a factor of 2."}, "notes": ["The crystal is taken as perfectly ordered, and any mixing of its elements on one kind of site, as in a solid solution, would usually lower the conductivity, and greatly if their masses differ widely.", "The conductivity is a mean over directions, for the perfect lattice as it is at 0 K, whether or not that survives to this temperature.", "The force constants were fitted to the forces in 78 randomly displaced supercells, with Born charges found by perturbation theory with r²SCAN.", "The strongest bonds set the cubic forces' share, which says little of a loosely held atom.", "The carriers' medians are weighted by the heat that each mode carries, and that of the free path needn't be the product of the other two. These medians follow whichever modes still carry the heat, so more scattering can raise them.", "The carriers' speed along a direction is only its part that way, and the figures that name no direction are of the mean.", "Branches are counted from the lowest at each wavevector.", "The phonons' mesh has 390 wavevectors, and a listed mode's share of the heat is that of all its equivalent wavevectors together. The modes nearest Γ also stand for the longer waves that the mesh misses, so their shares, and those of the lowest frequencies, depend on the mesh.", "Tunnelling between branches is in the conductivity, and is left out of the shares of the heat and of the medians.", "An element's sites are numbered in the order in which the structure lists them.", "Wavevectors q are in the reciprocal axes of the conventional cell. After ≡ comes the shortest equivalent one.", "The remaining notes are on the crystal's structure and ground state.", "The gap in r²SCAN+rVV10 is typically 20 to 30% too narrow, by our tests."], "structure": {"cell": {"a": 3.941, "b": 17.802, "c": 12.74}, "sites": [["Ba", "4a", 0, 0.119, 0], ["Ba", "4a", 0, 0.1318, 0.3665], ["Sc", "4a", 0, 0.2084, 0.6605], ["Al", "4a", 0, 0.438, 0.2506], ["S", "4a", 0, 0.0507, 0.654], ["S", "4a", 0, 0.2945, 0.0309], ["S", "4a", 0, 0.3148, 0.3021], ["S", "4a", 0, 0.3452, 0.6802], ["S", "4a", 0, 0.4995, 0.4004]], "relaxed_in": "r²SCAN+rVV10", "starting_structure": "a calculated one from the Alexandria database"}, "values": {"conductivity_W_per_m_K": 2.7, "conductivity_by_axis_W_per_m_K": {"a": 4.6, "b": 1.5, "c": 2.0}, "isotopically_pure_conductivity_W_per_m_K": 2.7, "conductivity_in_100_nm_grains_W_per_m_K": 1.9, "conductivity_by_axis_within_one_100_nm_grain_W_per_m_K": {"a": 3.5, "b": 0.85, "c": 1.2}, "frequency_below_which_heat_is_carried_in_100_nm_grains_cm-1": {"50%": 61, "90%": 200}, "percent_of_heat_by_the_lowest_three_branches_in_100_nm_grains": 42, "lattice_thermal_diffusivity_mm2_per_s": 1.8, "isochoric_heat_capacity_MJ_per_m3_K": 1.52, "heat_carriers": {"median_free_path_nm": 32, "median_speed_km_per_s": 2.1, "median_lifetime_ps": 14, "percent_of_heat_capacity_that_carries_half_the_heat": 0.89}, "heat_carriers_along_the_best_direction": {"median_speed_km_per_s": 1.6, "median_lifetime_ps": 8.5, "percent_of_heat_capacity_that_carries_half_the_heat": 1.9}, "heat_carriers_along_the_worst_direction": {"median_speed_km_per_s": 2.1, "median_lifetime_ps": 30, "percent_of_heat_capacity_that_carries_half_the_heat": 0.13}, "frequency_below_which_heat_is_carried_cm-1": {"50%": 43, "90%": 152}, "percent_of_heat_by_frequency_cm-1": {"0 to 50": 57, "50 to 100": 22, "100 to 150": 11, "150 to 200": 4, "200 to 250": 2, "250 to 300": 1, "over 300": 4}, "percent_of_heat_by_branch": {"1": 20, "2": 18, "3": 20, "4": 6, "5": 3, "6": 2, "7 to 54": 31}, "modes_that_carry_the_most_heat": [{"branch": 3, "at": "q = (0, 0, 1/5)", "equivalent_wavevectors": 2, "frequency_cm-1": 23, "speed_km_per_s": 4.2, "lifetime_ps": 78, "percent_of_heat": 3.9}, {"branch": 3, "at": "q = (1/13, 0, 0)", "equivalent_wavevectors": 2, "frequency_cm-1": 34, "speed_km_per_s": 4.9, "lifetime_ps": 35, "percent_of_heat": 3.2}, {"branch": 1, "at": "q = (1/13, 0, 1/5)", "equivalent_wavevectors": 4, "frequency_cm-1": 22, "speed_km_per_s": 2.6, "lifetime_ps": 76, "percent_of_heat": 3.0}, {"branch": 2, "at": "q = (1/13, 1/3, 1/5)", "equivalent_wavevectors": 8, "frequency_cm-1": 28, "speed_km_per_s": 2.5, "lifetime_ps": 40, "percent_of_heat": 2.6}, {"branch": 3, "at": "q = (0, 1/3, 1/5)", "equivalent_wavevectors": 4, "frequency_cm-1": 35, "speed_km_per_s": 3.7, "lifetime_ps": 32, "percent_of_heat": 2.6}, {"branch": 1, "at": "q = (1/13, 0, 0)", "equivalent_wavevectors": 2, "frequency_cm-1": 19, "speed_km_per_s": 2.9, "lifetime_ps": 68, "percent_of_heat": 2.2}, {"branch": 3, "at": "q = (0, 1/3, 0)", "equivalent_wavevectors": 2, "frequency_cm-1": 26, "speed_km_per_s": 3.9, "lifetime_ps": 39, "percent_of_heat": 2.2}, {"branch": 2, "at": "q = (0, 1/3, 0)", "equivalent_wavevectors": 2, "frequency_cm-1": 18, "speed_km_per_s": 2.9, "lifetime_ps": 68, "percent_of_heat": 2.1}], "heat_capacity_weighted_anharmonic_linewidth_percent_of_frequency": 1.6, "cubic_forces_at_classical_thermal_displacements_percent_of_harmonic": 19, "four_phonon_percent_of_heat_carrying_phonons_scattering": 7, "tunnelling_percent_of_conductivity": 4}, "ground_state": {"method": "r²SCAN+rVV10", "program": "dft", "energy_above_hull_meV_per_atom": 21, "magnetic_order": "none"}, "notes_on_the_results": {"notes": ["The conductivity would be 8% higher without four-phonon scattering, and 2% lower in the relaxation-time approximation.", "Our own correction for the longest sound waves, which phono3py's mesh samples poorly, gives 14% of the conductivity.", "The grains' walls are taken to scatter every phonon. The conductivity in grains includes 0.12 W/(m K) of tunnelling, which was calculated again with the walls' scattering added to the modes' widths. The values by axis within one grain include tunnelling.", "Tunnelling isn't calculated again for the mean values without four-phonon scattering and with one isotope of each element, but is held at 0.12 W/(m K).", "By the fitted force constants, the lowest optical mode at Γ is 48 cm⁻¹, with 57% of its kinetic energy on Ba (37% on Ba1 and 20% on Ba2) and 33% on S (11% on S1); and the lowest mode of the waves that double the cell, at the zone-boundary point q = (1, 0, 0) ≡ (0, 1, 0), is 28 cm⁻¹, moving the atoms mostly along c, with 69% of its kinetic energy on Ba (40% on Ba2 and 29% on Ba1) and 21% on S. Under 40 cm⁻¹ the fit can be off by tens of cm⁻¹, and can hide a weak instability. A mode can be low because its atoms are heavy, so these shares needn't show which atom is held most loosely.", "A separate calculation of its harmonic spectrum, by frozen waves, found no imaginary mode at its own wavevectors."]}, "run_times": {"this_property": ["Drawing of randomly displaced supercells: 2 s on 4 vCPUs (Intel Xeon).", "r²SCAN+rVV10 single point, 82 runs: from 11 s (54 atoms, 2×2×2 k-mesh) to 48 s (90 atoms, 12 k-points) on 16 vCPUs (AMD EPYC), summing to 26 min.", "r²SCAN DFPT permittivity and Born charges with their ground state (18 atoms, 40 k-points, further k-points of its own for the field's response): 29 s on 16 vCPUs (AMD EPYC).", "phono3py and FourPhonon, phonon Boltzmann transport with three-phonon scattering and randomly sampled four-phonon processes, after a fit of force constants to given forces (18 atoms, 390 three-phonon q-points): 3.7 min on 16 vCPUs (Intel Xeon).", "Together these used 8.1 vCPU-hours."]}}